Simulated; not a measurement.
{"formula": "Ag2SnSeS2", "space_group": "Cmc2_1", "property": "Seebeck coefficient against doping and temperature", "of": {"carriers": "holes"}, "method": {"name": "Boltzmann equation at a constant relaxation time, on HSE06's bands with spin–orbit coupling, as our own script fitted them to its levels and r²SCAN's", "program": "The DFT code and BoltzTraP2 26.3.1", "known_error": "In our tests on 16 doped crystals with gaps under 1 eV in r²SCAN, it missed 66 measured coefficients by 20 μV/K in the median, and nine in ten by under 70."}, "notes": ["BoltzTraP2 interpolated the bands from 181 k-points that symmetry leaves distinct, and misses further points near the edges by about 1 meV.", "Each mass is that of one parabolic band with as many holes and the same conductivity or Seebeck coefficient.", "The values without an axis are for grains of all orientations side by side.", "While one sign of carrier conducts, the coefficient depends on how the relaxation time changes with energy, and not on its length. The second set of values has scattering in proportion to the density of states, which in doped crystals missed measurements by more, nearly always falling short, and sometimes had the wrong sign.", "The highest power factor is sought among the dopings of 10¹⁷ to 10²¹ per cm³ that give the coefficient the carriers' own sign, and leave the Fermi level within 0.5 eV of the gap.", "Doping only moves the Fermi level in the static crystal's bands, which is crude at 10²¹ per cm³. Phonon drag and polarons are left out, and whether the crystal can be so doped or so heated isn't calculated.", "The remaining notes are on the crystal's structure and ground state.", "r²SCAN+rVV10 puts Cu's and Ag's filled d levels too high, so such a compound's gap is typically 0.6 to 1.1 eV too narrow, and can close."], "caution": "Some of these results are doubtful; see the notes after them.", "values": {"net_doping_per_cm3": [1e+18, 1e+19, 1e+20, 1e+21], "seebeck_coefficient_microvolt_per_K": {"300 K": [575, 379, 196, 72], "600 K": [685, 487, 293, 124], "900 K": [676, 540, 344, 160]}, "seebeck_coefficient_with_scattering_by_density_of_states_microvolt_per_K": {"300 K": [495, 300, 125, 42], "600 K": [604, 408, 218, 78], "900 K": [-310, 442, 278, 112]}, "seebeck_coefficient_by_axis_microvolt_per_K": {"a": {"300 K": [572, 376, 194, 64], "600 K": [677, 479, 285, 115], "900 K": [590, 534, 339, 157]}, "b": {"300 K": [579, 382, 196, 71], "600 K": [683, 485, 291, 121], "900 K": [680, 535, 339, 152]}, "c": {"300 K": [574, 378, 197, 74], "600 K": [688, 490, 297, 128], "900 K": [694, 545, 350, 165]}}, "conductivity_over_relaxation_time_1e18_per_ohm_m_s": {"300 K": [0.029, 0.29, 2.8, 22], "600 K": [0.024, 0.24, 2.4, 20], "900 K": [0.022, 0.21, 2.1, 18]}, "conductivity_over_relaxation_time_by_axis_1e18_per_ohm_m_s": {"a": {"300 K": [0.011, 0.11, 1.0, 7.5], "600 K": [0.0086, 0.085, 0.83, 6.7], "900 K": [0.0079, 0.071, 0.7, 6.1]}, "b": {"300 K": [0.031, 0.31, 3.0, 23], "600 K": [0.026, 0.26, 2.6, 22], "900 K": [0.023, 0.22, 2.2, 19]}, "c": {"300 K": [0.044, 0.44, 4.2, 34], "600 K": [0.037, 0.37, 3.7, 32], "900 K": [0.034, 0.33, 3.3, 30]}}, "undoped_seebeck_coefficient_microvolt_per_K": {"600 K": -635, "900 K": -419}, "undoped_seebeck_coefficient_with_scattering_by_density_of_states_microvolt_per_K": {"600 K": -846, "900 K": -549}, "undoped_seebeck_coefficient_by_axis_microvolt_per_K": {"a": {"600 K": -784, "900 K": -530}, "b": {"600 K": -589, "900 K": -390}, "c": {"600 K": -578, "900 K": -375}}, "undoped_conductivity_over_relaxation_time_1e18_per_ohm_m_s": {"600 K": 0.00024, "900 K": 0.013}, "undoped_conductivity_over_relaxation_time_by_axis_1e18_per_ohm_m_s": {"a": {"600 K": 0.00018, "900 K": 0.0098}, "b": {"600 K": 0.00022, "900 K": 0.012}, "c": {"600 K": 0.00031, "900 K": 0.017}}, "undoped_carriers_of_each_sign_per_cm3": {"600 K": 1300000000000000.0, "900 K": 7.8e+16}, "fermi_level_below_the_valence_band_top_eV": {"300 K": [-0.1, -0.04, 0.03, 0.15], "600 K": [-0.27, -0.15, -0.03, 0.14], "900 K": [-0.47, -0.29, -0.11, 0.1]}, "conductivity_mass_in_electron_masses": {"300 K": [0.98, 0.99, 1.0, 1.3], "600 K": [1.2, 1.2, 1.2, 1.4], "900 K": [1.4, 1.4, 1.4, 1.5]}, "seebeck_mass_in_electron_masses": {"300 K": [1.9, 1.9, 2.0, 2.5], "600 K": [2.2, 2.2, 2.2, 2.4], "900 K": [2.2, 2.2, 2.2, 2.2]}, "highest_power_factor_over_relaxation_time_1e10_W_per_m_K2_s": {"300 K": 13, "600 K": 32, "900 K": 47}, "doping_at_that_power_factor_per_cm3": {"300 K": 4e+20, "600 K": 7e+20, "900 K": 9e+20}, "seebeck_coefficient_at_that_power_factor_microvolt_per_K": {"300 K": 110, "600 K": 150, "900 K": 166}, "gap_of_these_bands_eV": 1.04}, "structure": {"cell": {"a": 12.276, "b": 7.176, "c": 6.844}, "sites": [["Ag", "8b", 0.174, 0.1447, 0], ["Sn", "4a", 0, 0.3287, 0.4623], ["Se", "4a", 0, 0.3275, 0.8449], ["S", "8b", 0.164, 0.1797, 0.3644]], "relaxed_in": "r²SCAN+rVV10", "starting_structure": "a calculated one from the Alexandria database"}, "ground_state": {"method": "r²SCAN+rVV10", "program": "dft", "energy_above_hull_meV_per_atom": 40, "magnetic_order": "none"}, "notes_on_the_results": {"notes": ["The bands are r²SCAN's, corrected by a fit to HSE06's own levels at 38 k-points. Near the edges the fit misses a point that is left out of it by about 3 meV, on average.", "The bands have a gap of 1.04 eV, against a gap of 0.45 eV in r²SCAN with spin–orbit coupling.", "Within 0.3 eV of their top, the valence bands have maxima at Γ (one valley, shared by 2 bands), at a point near k = (1, 0.23, 0) (2 valleys, with one spin, 0.09 eV lower), at a point near k = (0.98, 0.25, 0) (2 valleys, with one spin, 0.10 eV lower) and at Γ (one valley, with one spin, 0.22 eV lower). Here k is in the reciprocal axes of the conventional cell. Valleys with a barrier of under 15 meV between them count as one. Where the coupling parts the spins, a valley that is named for a point may lie beside it.", "The undoped crystal's own electrons and holes change the coefficient by 10 μV/K or more up to 10¹⁸ per cm³ at 900 K, and the second set's often at heavier doping and lower temperature too. Those values hang on the gap, and on giving electrons and holes the same relaxation time.", "The undoped values hang on the gap, and the coefficient above all on the assumption that electrons and holes have the same relaxation time. At 600 and 900 K they hold only for a perfect crystal, since a real one's defects can outnumber so few carriers. At 600 K the coefficient can be tens of μV/K off, since the sums count no state over 18 kT from the Fermi level. At 300 K the gap is too wide for the sums to give them."]}, "run_times": {"this_property": ["r²SCAN single point, 2 runs (12 atoms): 15 s (36 k-points) and 34 s (128 k-points) on 4 vCPUs (AMD EPYC).", "r²SCAN single point with band energies (12 atoms, 96 k-points, bands at 92 k-points): 16 s on 16 vCPUs (AMD EPYC).", "r²SCAN single point with band energies (12 atoms, 96 k-points, bands at 4 k-points): 20 s on 4 vCPUs (AMD EPYC).", "r²SCAN+SOC single point with band energies, 6 runs (12 atoms, 72 k-points): from 21 s (bands at 8 k-points) to 62 s (bands at 66 k-points) on 16 vCPUs (AMD EPYC), summing to 4.3 min.", "Gaussian-process model of a hybrid's correction to the bands, 3 runs: 1 to 3 s each on 4 vCPUs (AMD EPYC), summing to 6 s.", "HSE06+SOC single point with band energies, 5 runs (12 atoms, 3×3×3 k-mesh, bands at 6 k-points, light settings): 2.0 to 5.5 min each on 32 vCPUs, summing to 16 min.", "BoltzTraP2, band interpolation and Boltzmann transport (12 atoms, 16 bands, 181 irreducible k-points): 9 s on 4 vCPUs (AMD EPYC).", "BoltzTraP2, band interpolation and search for valleys (12 atoms, 16 bands, 181 irreducible k-points): 7 s on 4 vCPUs (AMD EPYC).", "Together these used 9.9 vCPU-hours."]}}